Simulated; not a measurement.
{"formula": "C6H16Cl2CuN8O2S2", "space_group": "P2_1/c", "property": "refractive index and optical absorption", "method": {"name": "r²SCAN+rVV10 by independent particles, moved to HSE06's gap, without excitons, local fields, phonons or spin–orbit coupling", "program": "dft", "known_error": "We have no test on magnets, and in our tests on 54 other crystals with direct gaps over 1.2 eV, it missed the refractive index measured below the gap by 3% on average."}, "notes": ["The onsets share the error of HSE06's gap. In our tests on nine magnetic oxides of copper, HSE06's gap was always wider than the measured one, by 1.4 eV on average.", "Coordinates of k are in the reciprocal axes of the conventional cell.", "The remaining notes are on the crystal's structure and ground state.", "Without a U, the gap in r²SCAN+rVV10 of a compound with moments on an open d shell can be several times too narrow.", "r²SCAN+rVV10 can choose the wrong magnetic order, or give one to a crystal that really has none."], "caution": "Some of these results are doubtful; see the notes after them.", "values": {"refractive_index_at_long_wavelengths": 1.76, "electronic_permittivity": 3.11, "refractive_index_at_589_nm": 1.81, "refractive_index_at_589_nm_by_polarisation": {"along b": 1.64, "at 29° from c": 1.87, "at 27° from a": 1.9}, "birefringence_at_long_wavelengths": 0.228, "birefringence_at_589_nm": 0.251, "abbe_number": null, "onset_of_direct_absorption_at_1_per_μm_eV": 2.74, "onset_above_band_gap_eV": 0.09, "onset_of_direct_absorption_at_10_per_μm_eV": 3.75, "direct_absorption_at_589_nm_per_μm": 0, "efficiency_of_an_ideal_solar_cell_0.5_μm_thick_by_direct_absorption_percent": 4.6}, "structure": {"cell": {"a": 9.289, "b": 9.827, "c": 8.315, "beta": 92.2}, "sites": [["Cu", "2a", 0, 0, 0], ["C", "4e", 0.2974, 0.0866, 0.9488], ["C", "4e", 0.3043, 0.0726, 0.5122], ["C", "4e", 0.3324, 0.09, 0.6859], ["O", "4e", 0.354, 0.6971, 0.3773], ["N", "4e", 0.0899, 0.0241, 0.7815], ["N", "4e", 0.2324, 0.0696, 0.8005], ["N", "4e", 0.4318, 0.1226, 0.9185], ["N", "4e", 0.4548, 0.1241, 0.7571], ["H", "4e", 0.0329, 0.0952, 0.7128], ["H", "4e", 0.0891, 0.566, 0.2162], ["H", "4e", 0.2155, 0.138, 0.4702], ["H", "4e", 0.2714, 0.5322, 0.9863], ["H", "4e", 0.2631, 0.7282, 0.4212], ["H", "4e", 0.401, 0.0962, 0.4479], ["H", "4e", 0.3959, 0.7258, 0.8212], ["H", "4e", 0.5171, 0.1492, 1], ["S", "4e", 0.2187, 0.0589, 0.1248], ["Cl", "4e", 0.0613, 0.7131, 0.012]], "relaxed_in": "r²SCAN+rVV10", "starting_structure": "a measured one from the Crystallography Open Database"}, "ground_state": {"method": "r²SCAN+rVV10", "program": "dft", "energy_above_hull_meV_per_atom": 212, "magnetic_order": "ferromagnetic", "kind_of_order_is_decided_in_this_method": false}, "notes_on_the_results": {"notes": ["Every transition is moved up by 1.37 eV, which makes the least direct gap 2.68 eV, as in HSE06. The band gap in HSE06 is 2.66 eV, and without phonons nothing is absorbed between the two.", "The transition across r²SCAN+rVV10's least direct gap, at the zone-boundary point k = (0.5, 0, 0), is forbidden or nearly so: its Kane energy 2|p|²/m is under 0.01 eV. The first transition at that point whose mean Kane energy is 1 eV or more lies 2.94 eV higher.", "Some polarisation reaches 1 per μm at 2.72 eV, and at 2.98 eV all of them do, a spread of 0.25 eV. The first polarisation lies along b and the last along b, 0° apart. In between, the strongest absorption falls back to 1.8 per μm, at 2.96 eV.", "Up to 10 eV, the mean ε₂, smoothed by 0.1 eV, has peaks of 0.64 at 3.8 eV, 1.4 at 4.3 eV, 4.8 at 5.8 eV and 3.5 at 8.8 eV.", "The mean index rises by 0.0433 from 656 to 486 nm, for an Abbe number of 18.6, which doesn't count, since the crystal absorbs at or near those wavelengths.", "Sunlight (AM1.5G) offers 4.4 mA/cm² above the band gap of 2.66 eV, of which a film 500 nm thick on a mirror, with no reflection at its front, absorbs 2.1. With only the radiative loss of a perfect absorber with that gap, a film's efficiency would be 4.6%. That is as uncertain as the absorption near the edge.", "The shift exceeds the gap that it corrects, so the strength of the absorption near the edge is uncertain. Where that absorption is strong, the index is uncertain too, even at long wavelengths. In a magnet one shift for all transitions is crude, and those within an ion's own shell, which colour many such crystals, are missing. Local fields, which are strong in a molecule or a molecular ion, would lower the index most along its bonds, and can halve the birefringence, though they hardly changed a carbonate's.", "The remaining notes are on the crystal's structure and ground state.", "The magnetic order is undecided, since the lowest states are too close to rank with confidence."]}, "run_times": {"this_property": ["HSE06 single point with band energies (74 atoms, 12 k-points, bands at 7 k-points, spin-polarised): 2.0 min on 32 vCPUs (Intel Xeon).", "r²SCAN+rVV10 single point with independent-particle optics (74 atoms, 48 k-points, 12-point k-mesh for the optics, 319 bands, k·p interpolation between the k-points, spin-polarised): 3.2 min on 16 vCPUs (Intel Xeon).", "r²SCAN+rVV10 single point with independent-particle optics (74 atoms, 48 k-points, 1 k-point for the optics, 89 empty bands, spin-polarised): 82 s on 16 vCPUs (AMD EPYC).", "Together these used 2.3 vCPU-hours."]}}